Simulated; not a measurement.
{"formula": "CuGa2AsSe2", "space_group": "I-4m2", "property": "point defect", "of": {"defect": "Si on Ga's site"}, "method": {"name": "HSE06 supercell at one k-point, with the atoms held where r²SCAN left them after a search in PBEsol, and corrected for its size", "program": "VASP 6.6.1, with our DFT code for the band gap and the permittivities, and pydefect 0.10.1 for the correction", "known_error": "Twenty donors' levels were 0.13 eV from measured ones on average, but the eight deeper than 0.1 eV were 0.3 off and the worst 1.2."}, "notes": ["Charges from +1 to −1 were calculated, in a supercell of 54 atoms whose images lie 11.9 Å apart. There, at one mean-value k-point, away from Γ, VASP relaxed nine defect structures with PBEsol, and then, with r²SCAN, the best at each charge that the defect held. A relaxation stops, often at its first step in the second functional, once it is predicted to gain under 4 meV more in the first or 8 meV in the second, and that gain is counted. One that runs out of steps may have up to 50 meV left. The size correction (after Kumagai and Oba) uses a static permittivity of 11.2 to 12.2 by axis, from our DFT code's perturbation theory with r²SCAN. That functional gives this crystal a direct gap of only 0.19 eV, so the permittivity is a rough one, from a coarse k-mesh that avoids the points of high symmetry.", "A shallow level's depth isn't the hybrid's own, since the model takes its mass and permittivity from the study in r²SCAN.", "The remaining notes are on the crystal's structure and ground state.", "r²SCAN puts Cu's and Ag's filled d levels too high, so such a compound's gap is typically 0.6 to 1.1 eV too narrow, and can close."], "caution": "Some of these results are doubtful; see the notes after them.", "values": {"host_band_gap_eV": 0.89, "stable_charges": [1, 0], "transition_levels": [{"charges": "+1/0", "above_valence_band_eV": 0.89, "below_conduction_band_eV": 0.0, "kind": "shallow donor"}]}, "structure": {"cell": {"a": 3.963, "c": 16.921}, "sites": [["Cu", "2a", 0, 0, 0], ["Ga", "4e", 0, 0, 0.3337], ["As", "2c", 0, 0.5, 0.25], ["Se", "4f", 0, 0.5, 0.5803]], "relaxed_in": "r²SCAN", "starting_structure": "a calculated one, made by putting other elements into a structure from the Materials Project or the Crystallography Open Database and relaxing it with the learned potential PET-OMat"}, "ground_state": {"method": "r²SCAN", "program": "our DFT code", "energy_above_hull_meV_per_atom": 12, "magnetic_order": "none"}, "notes_on_the_results": {"notes": ["VASP then ran HSE06 on three of the defect's structures and on the perfect cell, with the atoms held. Those are the states that were stable in r²SCAN or might become so, and the hybrid hasn't tested any other charge. The valence-band top is the perfect cell's highest level, moved by r²SCAN's step from its k-point to the true top, and the gap of 0.9 eV is HSE06's by our DFT code.", "As the Fermi level rises through the gap, the defect's charge goes from +1 to 0. (+1/0) is shallow: no deeper state of its electron was found, and a hydrogen-like model with a calculated band mass of 0.086 free-electron masses binds it by under 0.01 eV. No negative state was found to be stable in the gap.", "Counting from the valence-band top, the study from r²SCAN's energies, in the same gap, has (+1/0) shallow, under 0.01 eV from the conduction-band bottom by a hydrogen-like model.", "At a charge of +1, it has 2 Se at 2.37 Å and 2 As at 2.38 Å, where Ga had 2 As at 2.44 Å and 2 Se at 2.46 Å.", "With so narrow a gap in r²SCAN the bands are far from parabolic, so the band mass is rough, and so is a shallow level's depth. Only the nearest neighbours are listed, so longer bonds may be left out."]}, "run_times": {"this_property": ["Our DFT code, r²SCAN single point (6 atoms, 64 k-points): 6 s on 4 vCPUs (AMD EPYC).", "Our DFT code, HSE06 single point with band energies, 2 runs (6 atoms, 147 k-points): 45 s (bands at 1 k-point) and 72 s (bands at 3 k-points) on 16 vCPUs (AMD EPYC).", "Our DFT code, HSE06 single point (6 atoms, 147 k-points): 40 s on 16 vCPUs (AMD EPYC).", "Our DFT code, r²SCAN single point with band energies (6 atoms, 144 k-points, bands at 4 k-points): 8 s on 4 vCPUs (AMD EPYC).", "Our DFT code, r²SCAN DFPT permittivity and Born charges with their ground state (6 atoms, 64 k-points): 4.4 min on 4 vCPUs (AMD EPYC).", "Our DFT code, r²SCAN DFPT Γ-point phonons with their ground state (6 atoms, 64 k-points): 14 min on 4 vCPUs (AMD EPYC).", "pydefect, finite-size charge corrections, 14 runs: 2 to 3 s each on 4 vCPUs, summing to 30 s.", "Its runs, timed or not, include those on the perfect crystal, and the semilocal search for the defect's structures."]}}